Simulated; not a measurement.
{"film": "amorphous In–Ga oxide (In:Ga = 1:1)", "defect": "a proton", "series": "Protons in whole cells of amorphous In–Ga–Zn oxides, from film to film", "method": "Plane-wave PAW DFT in our DFT code, at the one k-point (¼, ¼, ¼) and at the film's own fixed lattice. r²SCAN found the structures, with the middle of a smooth cutoff at 330 eV in the searches and then at 540 eV. HSE06, DD-PBE0 and HISS are single points at those structures, at 510 eV. DD-PBE0 has 1/ε∞ = 0.275 of exact exchange, by the film's calculated ε∞, and HISS is a double range-separated hybrid. An even number of electrons was relaxed without spin, and then tested for a lower magnetic state in r²SCAN, but not in the hybrids. \"HSE06, relaxed\" has each structure converged again in HSE06. The search alone was at the k-point (½, ½, ½). A site is named by the metals about its O in the perfect film. The proton was relaxed from three starts on every O, and from more on the lower ones, with no anneal of the film. The hydride was relaxed in holes throughout the cell, and again about the lowest. A minimum or a hop wasn't kept if its atoms that move over 0.5 Å are 20 or more, and form a chain across the cell, and so join their own images. A glass can relax for good when it's disturbed. So at low or limiting minima the defect was undone and the film relaxed, and any gain of over 0.05 eV was added back there, and at each minimum that is nearer to that film than to the first. That test can miss a gain, so a low site may still owe some of its depth to one. It can also find a gain that a form hadn't taken, which puts that form too high. At −1, H was also searched throughout the cell as a hydroxyl beside two electrons that metals trap, mostly by drawing two metals together as the O between them made way. That search was at (¼, ¼, ¼), and passed over any form whose undoing left the glass itself lower. Each such form has its own correction for images. It had no hops, so how fast it arises is unknown. The table's energies are r²SCAN single points at 540 eV on the search's structures. An O's lowest minimum may also be one that the search for hops came upon, and the low sites were searched hardest. The cell's lowest were relaxed again at 540 eV. A linear fit of ours, of the hybrids' energies to interatomic distances, then picked any further minima of charge +1 that a hybrid might put under the lowest, and up to three of those were converged too. One was passed over if it lay in another relaxed film, or if its own or a neighbour's undoing showed a gain in r²SCAN, or by that fit one of over half its depth in a hybrid. No value is the fit's. A formation energy has the Fermi level at the same method's conduction edge, with the atoms at rest, counts O from ½O₂ and H from ½H₂, and has Kumagai and Oba's correction for a charge's images, as the mean over the cell's converged structures at that charge. The level is the Fermi level at which the lowest forms that were found at the two charges tie, wherever they lie in the cell. It's counted from that edge, so one in the gap is negative. Lengths, charges and harmonic wavenumbers are r²SCAN's. In, Ga and Zn count as bonded to O within 2.65, 2.35 and 2.5 Å, and to H within 2.45, 2.2 and 2.25. A bond to O is broken or made if it passes that by 0.15 Å on both sides.", "film's_making": "The film is modelled by 8 cubic, periodic and stoichiometric cells of 180 atoms, with no surface and no hydrogen of their own. A learned potential cooled each from a melt, at 10 K/ps from 1,900 to 700 K, at no pressure. r²SCAN relaxed the cells to zero pressure, though a cube keeps a shear stress of about 1 GPa, and aged them: it put a vacancy (neutral, and +2) or a proton at each O, or a hydride beside each metal atom, relaxed, undid that and relaxed again, and kept any form that was over 0.04 eV lower with no O–O or metal–metal bond. A wider search can still find lower ones. A sputtered or ALD film isn't made so, and its structure may differ.", "known_errors": "In six cells of different compositions, r²SCAN's search for the proton went on with more starts at every O and about 70% more hops, which lowered the lowest site in one, by 0.06 eV. An anneal by a learned potential, of 32 ps at up to 900 K, then led to a deeper site in two, by 0.12 and 0.18 eV (9 and 15% of the long-range barrier), or in all six, by up to 0.5, if changes that span the cell count. None of those cells was of lowered density. Some of a site's depth in a hybrid may be a gain of the film's that r²SCAN lacks. The remaining tests were of defects at single sites in such films. Forms in five compositions were relaxed again in cells eight times as large, in r²SCAN at the lower cutoff and with no new search. Some bare vacancies then gave their electrons to the band, and fell by 0.4 to 1.5 eV (30% of r²SCAN's gap or more), so the small cell can hold forms that a film wouldn't. They were all three neutral ones whose filled level lay within 0.3 eV of the conduction edge, three of 13 from there to 0.7, and seven of nine at +1 within 0.6, but none of 13 deeper forms. With electrons kept at the defect, 39 levels moved by 0.05 eV (root mean square; 4% of that gap), and 81 formation energies by 0.06, but 20 others, in which more than five atoms move over 0.5 Å, by 0.18 (15%). At the same structures, 16 r²SCAN levels differed in VASP by 0.04 eV, and 40 formation energies by 0.07 (root mean squares; 3 and 5% of the gap). From each method's conduction edge, 29 levels lay on average 0.57 eV higher in r²SCAN than in the RPA with G₀W₀'s edge, and 0.40 higher in HSE06 (19 and 14% of G₀W₀'s gap). DD-PBE0's and HISS's differed from the RPA's by 2 and 5% of it (root mean squares), though their gaps are 17% wider. Those tests were made before the hydroxyl was searched at −1. With about twice the starts its energy stayed within 0.05 eV at 17 of 24 sites, fell at six, by up to 0.3 eV (about 25% of r²SCAN's gap), and rose at one, by 0.4. A site then also starts from the whole cell's other minima, which lowered about one in eight, by a median of 0.3 eV and up to 1.2. Others may be missed by as much. In cells eight times as large, 20 forms with two electrons trapped beside one H were relaxed again too. Five of the nine whose filled level lay over r²SCAN's conduction edge or within 0.3 eV of it gave them to the band, but none of 11 deeper ones. With their electrons kept, their levels moved by 0.05 eV (root mean square; 3% of r²SCAN's gap). With the hydroxyl, 13 r²SCAN levels differed in VASP by 0.02 eV (2% of the gap), and 11 lay on average 0.57 eV over the RPA's, HSE06's 0.36 over, DD-PBE0's 0.04 under and HISS's 0.06 over (19, 12, 1 and 2% of G₀W₀'s gap). The correction for images puts its whole charge at the H, which by a model of two point charges lowers its level by about 0.02 eV.", "lab_check": "We found no measured thermodynamic level or formation energy of this defect in an amorphous film, so those and their trends with composition are unchecked. r²SCAN and HSE06 make H a shallow donor in crystalline ZnO, In₂O₃ and β-Ga₂O₃, as H or muonium is observed to be, while DD-PBE0 and HISS put its (+1/−1) level 0.3 eV under β-Ga₂O₃'s conduction edge. In dense amorphous InGaZnO₄ each method makes the lowest H⁺ stabler than the lowest H⁻ up to the conduction edge, in all eight cells, and in HSE06 no neutral atom was stable at any of 58 sites, as measured carriers and muons imply. A hydroxyl beside two trapped electrons, which was searched after that check, is stabler than the cell's lowest H⁺ at the edge in one of them in DD-PBE0 and HISS, and in none in r²SCAN or HSE06. With no bar set, H⁻'s filled level there (at the 50 or so sites where it stood out from the valence band) was on average 27% shallower in HSE06 than a measured state that grows with H but may be OH's, and 3 to 6% deeper in HISS and DD-PBE0. Five of hydrogen's harmonic wavenumbers in crystalline ZnO and In₂O₃ were 5.3% from measured ones in r²SCAN (root mean square, with the stretches' anharmonicity taken out), which just misses our bar of 5%. HSE06's gap of amorphous InGaZnO₄ is 21% under measured ones, and DD-PBE0's and HISS's are 8 to 9% over.", "cell": {"name": "cell 2", "atoms": "In36 Ga36 O108", "side_Å": 13.21, "film's_density_g/cm³": 6.02, "defects_per_cm³": "4e+20"}, "table_in_r²SCAN": {"columns": "the O and its metals; and at its lowest minimum, H's distances to that O and to the next in Å, the furthest move of an atom of the film in Å, and the energy. Energies are in eV, over the table's lowest.", "rows": ["72 In3Ga 0.971 2.03 0.3 1.17", "73 Ga3 0.967 2.13 0.9 0.61", "74 In3Ga 0.998 1.72 0.5 0.98", "75 InGa3 1.040 1.43 0.6 1.48", "76 In3Ga 0.987 1.98 0.7 1.52", "77 In2Ga 0.988 1.81 0.3 0.79", "78 InGa2 0.983 1.86 1.6 0.41", "79 In2Ga2 1.006 1.59 0.8 0.82", "80 InGa2 0.985 1.80 0.9 0.80", "81 In2Ga 0.984 1.85 0.4 0.84", "82 In3Ga 0.972 2.29 0.6 1.48", "83 In2Ga 0.991 1.77 0.7 0.63", "85 Ga3 0.976 2.23 0.4 0.66", "86 In2Ga 0.975 2.35 0.5 1.41", "87 In3 0.980 2.17 0.7 0.67", "88 In2Ga 1.022 1.51 0.4 1.07", "89 In2Ga 0.999 1.80 0.3 0.51", "90 In2Ga 1.007 1.75 0.5 0.78", "91 In2Ga2 0.979 2.06 0.8 0.96", "92 InGa2 0.969 2.33 1.6 0.35", "93 In2Ga2 1.007 1.52 0.5 1.72", "94 In3 0.972 2.18 0.7 0.25", "95 InGa2 0.987 1.83 0.4 0.92", "96 In3Ga 0.996 1.68 1.0 0.93", "97 InGa3 0.995 1.83 0.8 1.18", "98 InGa2 0.980 1.87 0.9 0.41", "99 In2Ga 1.012 1.60 0.5 0.89", "100 Ga3 1.028 1.52 0.7 1.04", "101 In2Ga 1.000 1.75 0.6 0.40", "102 InGa2 0.972 2.34 0.2 1.59", "103 In2Ga 0.968 2.05 0.8 0.70", "104 In3 1.035 1.53 0.5 0.86", "105 In2Ga2 0.967 2.41 0.4 0.75", "106 In2Ga 0.991 1.95 0.3 1.05", "107 Ga3 0.968 2.50 0.8 1.52", "108 In2Ga2 0.974 2.08 0.7 0.86", "109 In2Ga2 1.007 1.64 0.8 0.70", "110 In3Ga 0.996 1.69 0.7 0.71", "111 In2Ga 1.019 1.54 0.2 0.89", "112 In3Ga 0.992 2.09 1.5 1.22", "113 In2Ga 0.975 2.40 0.4 1.19", "114 In3Ga 1.013 1.62 0.5 0.93", "115 In2Ga 0.983 2.10 0.4 0.42", "116 In2Ga 0.985 1.87 0.3 0.66", "117 InGa2 0.985 1.98 1.0 0.42", "118 Ga3 0.978 2.27 0.7 0.63", "119 In2Ga2 1.037 1.46 0.7 1.37", "120 In2Ga 0.980 1.90 0.3 0.65", "121 InGa2 0.980 2.02 0.7 0.51", "122 In3 1.013 1.57 0.2 0.46", "123 In2Ga 1.001 1.73 0.7 0.34", "124 InGa2 1.000 1.55 1.0 0.28", "125 In2Ga2 0.967 2.18 0.8 1.67", "126 In2Ga 0.968 2.43 1.5 0.00", "127 InGa2 0.968 2.63 0.7 0.64", "128 In2Ga 0.966 2.18 0.6 0.41", "129 Ga3 0.988 1.97 0.6 0.83", "130 Ga3 1.009 1.59 0.7 0.89", "131 In3Ga 0.973 2.26 1.0 0.64", "132 In2Ga 1.012 1.65 0.2 1.10", "133 InGa2 0.969 2.47 0.3 1.61", "134 In2Ga 0.985 1.86 1.0 0.37", "135 In3Ga 0.982 1.78 0.7 0.17", "136 In2Ga 1.048 1.45 0.6 0.78", "137 InGa3 0.984 1.72 0.5 1.35", "138 In2Ga2 1.026 1.55 0.9 0.82", "139 InGa2 0.975 1.95 1.2 0.66", "140 In2Ga 0.994 1.70 0.8 0.83", "141 In2Ga2 0.994 1.62 0.7 0.57", "142 Ga3 1.072 1.38 0.9 1.04", "143 In2Ga2 0.978 1.99 0.7 1.09", "144 In2Ga2 1.040 1.44 0.6 1.07", "145 In2Ga 1.018 1.62 0.7 0.65", "146 In2Ga2 1.055 1.49 0.3 1.16", "147 In3Ga 0.987 1.83 1.1 0.61", "149 In2Ga2 0.978 1.94 0.4 0.94", "150 In2Ga 0.986 1.78 1.6 0.44", "151 In2Ga 0.972 2.13 0.2 0.14", "152 In3 0.983 1.78 0.6 0.66", "153 In2Ga 0.971 2.13 0.9 0.32", "154 InGa2 0.973 2.21 0.2 0.69", "155 In2Ga2 0.984 1.88 0.5 1.37", "156 In2Ga 0.975 2.28 0.7 0.19", "157 In2Ga2 0.995 1.72 0.8 0.74", "158 In3Ga 1.010 1.59 0.6 1.72", "159 In3Ga 1.002 1.68 0.3 1.42", "160 In3Ga 0.982 1.91 0.4 0.88", "161 In2Ga2 1.012 1.54 0.6 1.21", "162 In2Ga2 0.985 1.83 0.3 0.59", "163 In3Ga 0.980 1.79 1.5 0.28", "165 InGa2 1.007 1.50 1.4 0.14", "166 In3Ga 0.984 2.04 0.7 1.32", "167 In2Ga 0.980 1.98 0.2 0.88", "168 In2Ga2 0.978 1.94 0.7 1.66", "169 In3Ga 0.977 2.39 0.6 1.31", "170 In2Ga 0.975 2.15 0.4 0.72", "171 InGa2 0.974 2.07 0.6 1.00", "172 In2Ga2 1.005 1.61 0.7 0.85", "173 In2Ga 0.996 1.72 0.4 0.83", "174 In2Ga 0.970 2.40 0.2 1.46", "175 In3Ga 1.042 1.39 1.1 1.08", "176 InGa3 0.983 1.80 0.6 0.62", "177 In2Ga 0.978 2.19 0.6 0.45", "178 InGa2 1.085 1.38 0.3 1.00", "179 In3Ga 0.972 2.29 0.6 0.93"], "mean_eV": 0.85, "standard_deviation_eV": 0.4, "mean_by_metals_eV": {"In3": "0.58 at 5 sites", "In2Ga": "0.69 at 33 sites", "InGa2": "0.71 at 16 sites", "Ga3": "0.90 at 8 sites", "In3Ga": "1.02 at 19 sites", "In2Ga2": "1.05 at 20 sites", "InGa3": "1.16 at 4 sites"}}, "O_on_which_no_minimum_was_kept": {"Ga3": 1, "In2Ga": 1, "In3Ga": 1}, "cell's_gap_eV": {"r²SCAN": 1.57, "HSE06": 2.59, "DD-PBE0": 3.52, "HISS": 3.54, "HSE06, relaxed": 2.65}, "lowest_at_charge_+1": [{"site": "O 126 (In2Ga)", "its_metals_in_the_perfect_film_(and_how_many_O_each_has)": "Ga at 1.88 Å (5 O), In at 2.09 Å (5 O), In at 2.15 Å (6 O)", "hydrogen_is": "a hydroxyl", "hydrogen": [{"nearest_O_Å": 0.968, "next_O_Å": 2.43, "between_those_O_Å": 3.4, "nearest_O's_metals": "Ga at 1.94 Å (5 O), In at 2.22 Å (6 O)", "Bader_charge_e": 0.58}], "H's_wavenumbers_cm⁻¹": [3709, 828, 709], "film's_change": {"furthest_move": "In by 1.50 Å", "move_over_0.5_Å": "1 In and 2 O", "bonds_broken": "3 In–O", "bonds_made": "4 In–O"}, "atoms_within_3.5_Å_xyz": "H 0.00 0.00 0.00; O -0.02 0.18 0.95; O -0.10 -0.53 -2.37; Ga 0.85 1.83 1.47; O 0.86 -2.47 0.22; In 1.38 -1.28 1.86; O 1.64 2.21 -0.21; O -2.41 1.48 -1.25; In 1.48 0.96 -2.59; O -2.07 -2.35 -0.51; In -3.10 -0.38 -0.60; In 1.15 -2.30 -1.98; O 2.53 -0.73 -2.04; O 1.88 0.72 2.74; O -0.69 2.88 1.73", "formation_energy_eV": {"r²SCAN": -1.21, "HSE06": -1.13, "DD-PBE0": -0.76, "HISS": -0.92, "HSE06, relaxed": -1.06}}, {"site": "O 151 (In2Ga)", "its_metals_in_the_perfect_film_(and_how_many_O_each_has)": "Ga at 1.85 Å (5 O), In at 2.02 Å (6 O), In at 2.22 Å (6 O)", "hydrogen_is": "a hydroxyl", "hydrogen": [{"nearest_O_Å": 0.972, "next_O_Å": 2.13, "between_those_O_Å": 2.84, "nearest_O's_metals": "Ga at 1.95 Å (5 O), In at 2.09 Å (6 O), In at 2.44 Å (6 O)", "Bader_charge_e": 0.62}], "H's_wavenumbers_cm⁻¹": [3609, 925, 642], "film's_change": {"furthest_move": "O by 0.16 Å"}, "atoms_within_3.5_Å_xyz": "H 0.00 0.00 0.00; O -0.14 -0.96 -0.01; O -0.84 1.48 -1.28; O 1.50 1.39 1.36; Ga -1.89 -1.52 -0.67; Ga -2.08 1.56 0.08; O -2.65 -0.20 0.49; In 0.82 -2.27 1.32; O 1.44 -0.08 -2.51; O 2.50 -1.52 -0.16; In 1.13 -2.01 -1.82; In 2.96 0.53 -0.10; O -1.09 -1.53 -2.42; O 2.18 2.32 -0.99; In -0.50 0.48 -3.27; O 1.38 -1.04 3.02; O -1.60 2.79 1.35", "formation_energy_eV": {"r²SCAN": -1.07, "HSE06": -0.92, "DD-PBE0": -0.54, "HISS": -0.65, "HSE06, relaxed": -0.87}}, {"site": "O 165 (InGa2)", "its_metals_in_the_perfect_film_(and_how_many_O_each_has)": "Ga at 1.82 Å (5 O), Ga at 1.87 Å (5 O), In at 2.21 Å (6 O)", "hydrogen_is": "a hydroxyl", "hydrogen": [{"nearest_O_Å": 1.007, "next_O_Å": 1.5, "between_those_O_Å": 2.46, "nearest_O's_metals": "Ga at 1.88 Å (4 O), Ga at 1.94 Å (5 O)", "Bader_charge_e": 0.64}], "H's_wavenumbers_cm⁻¹": [2900, 1216, 962], "film's_change": {"furthest_move": "O by 1.36 Å", "move_over_0.5_Å": "3 O and 2 In", "bonds_broken": "2 In–O", "bonds_made": "2 In–O and 2 Ga–O"}, "atoms_within_3.5_Å_xyz": "H 0.00 0.00 0.00; O 0.49 0.71 -0.53; O -0.58 -0.70 1.19; Ga 0.66 1.95 0.87; O 0.89 -1.82 -1.31; Ga 1.68 -0.04 -1.87; In 0.68 -2.41 1.13; In -2.37 -1.62 0.47; O 0.54 1.46 2.63; O -2.91 0.80 -0.51; Ga -1.09 -0.08 2.90; O -0.92 2.88 0.83; O -2.13 -1.75 -1.83; Ga -2.14 2.52 -0.46; O -1.04 -3.22 0.14; O 2.24 2.64 0.29; O 2.26 -1.28 2.33", "formation_energy_eV": {"r²SCAN": -1.06, "HSE06": -0.86, "DD-PBE0": -0.45, "HISS": -0.38, "HSE06, relaxed": -0.78}}, {"site": "O 156 (In2Ga)", "its_metals_in_the_perfect_film_(and_how_many_O_each_has)": "Ga at 1.86 Å (5 O), In at 2.10 Å (6 O), In at 2.22 Å (6 O)", "hydrogen_is": "a hydroxyl", "hydrogen": [{"nearest_O_Å": 0.974, "next_O_Å": 2.28, "between_those_O_Å": 3.15, "nearest_O's_metals": "Ga at 1.98 Å (5 O), In at 2.22 Å (6 O)", "Bader_charge_e": 0.6}], "H's_wavenumbers_cm⁻¹": [3604, 959, 668], "film's_change": {"furthest_move": "O by 0.69 Å", "move_over_0.5_Å": "2 O", "bonds_broken": "1 In–O", "bonds_made": "1 In–O and 2 Ga–O"}, "atoms_within_3.5_Å_xyz": "H 0.00 0.00 0.00; O -0.80 0.56 -0.04; O 2.25 -0.13 0.36; Ga -2.47 -0.35 -0.60; In -0.36 2.21 1.37; O 0.47 -2.61 -0.99; O 1.00 -0.51 -2.62; O -1.75 -0.57 -2.34; In -0.61 1.15 -2.72; O 0.80 -2.38 1.75; Ga -0.64 -2.96 0.58; O 1.01 1.26 2.68; Ga 2.42 -1.76 1.22; O -2.25 -2.29 -0.34; Ga -0.64 -2.08 -2.40; In 2.80 -0.82 -1.62; O 1.59 2.94 0.42", "formation_energy_eV": {"r²SCAN": -1.02, "HSE06": -0.76, "DD-PBE0": -0.35, "HISS": -0.25, "HSE06, relaxed": -0.73}}], "lowest_H⁻_at_charge_−1,_from_159_starts": [{"hydrogen_is": "H on metal", "hydrogen": [{"nearest_O_Å": 2.422, "its_metals": "Ga at 1.61 Å (3 O), Ga at 1.97 Å (5 O)", "Bader_charge_e": -0.45}], "H's_wavenumbers_cm⁻¹": [1713, 1003, 640], "film's_change": {"furthest_move": "O by 0.92 Å", "move_over_0.5_Å": "1 O", "bonds_broken": "1 Ga–O", "bonds_made": "2 In–O"}, "atoms_within_3.5_Å_xyz": "H 0.00 0.00 0.00; Ga 0.30 -1.00 1.22; Ga 1.20 1.53 -0.34; O 1.12 1.41 1.62; O -0.53 2.46 -0.47; O 0.03 -2.56 0.06; O -2.26 -0.30 -1.16; Ga -2.04 1.52 -1.08; O 1.07 1.16 -2.31; O 2.09 -1.50 1.14; O 2.80 0.44 -0.56; O -2.44 1.35 1.01; O -0.52 -1.23 2.82; In 2.01 -0.71 -2.40; In -0.65 2.57 1.85", "formation_energy_eV": {"r²SCAN": 1.05, "HSE06": 1.02, "DD-PBE0": 0.63, "HISS": 0.73, "HSE06, relaxed": 0.99}}, {"hydrogen_is": "H on metal", "hydrogen": [{"nearest_O_Å": 2.529, "its_metals": "Ga at 1.69 Å (5 O), In at 2.14 Å (5 O)", "Bader_charge_e": -0.49}], "H's_wavenumbers_cm⁻¹": [1433, 923, 796], "film's_change": {"furthest_move": "In by 0.47 Å", "bonds_broken": "1 In–O", "bonds_made": "1 In–O"}, "atoms_within_3.5_Å_xyz": "H 0.00 0.00 0.00; Ga 0.56 0.76 -1.41; In 0.10 -0.89 1.95; O -2.52 0.17 0.12; O 1.85 0.13 1.76; O -0.44 -0.40 -2.58; O 0.99 -2.42 0.53; O -0.91 2.14 -1.34; Ga -1.91 1.88 0.19; O 2.13 -0.70 -1.47; O 1.69 2.05 -0.51; O -0.62 2.34 1.50; In 0.56 -2.27 -1.69; In -2.34 -0.83 -1.83; O -1.72 -1.82 1.95; In 2.90 -1.23 0.48; O -1.52 -2.69 -1.08; Ga 1.03 2.97 0.97", "formation_energy_eV": {"r²SCAN": 1.08, "HSE06": 0.99, "DD-PBE0": 0.59, "HISS": 0.63, "HSE06, relaxed": 0.95}}], "level_(+1/−1)_with_H⁻_alone_at_−1,_from_the_conduction_edge_eV": {"r²SCAN": 1.13, "HSE06": 1.06, "DD-PBE0": 0.67, "HISS": 0.78, "HSE06, relaxed": 1.0}, "methods_agree_on_its_sign": true, "lowest_hydroxyls_beside_two_trapped_electrons_at_charge_−1,_from_369_starts": [{"hydrogen_is": "a hydroxyl", "hydrogen": [{"nearest_O_Å": 1.002, "next_O_Å": 1.55, "between_those_O_Å": 2.55, "nearest_O's_metals": "Ga at 1.88 Å (4 O), Ga at 1.96 Å (6 O)", "Bader_charge_e": 0.63}], "trapped_electrons": {"of_the_highest_filled_level": "In with 4 O has 27% (and gains 0.76 e), In with 5 O has 10% (and gains 0.28 e)", "closest_of_those_metals": "In–In at 3.02 Å, against 3.63 in the perfect film"}, "H's_wavenumbers_cm⁻¹": [2902, 1275, 963], "film's_change": {"furthest_move": "O by 3.30 Å", "move_over_0.5_Å": "4 O and 1 In", "bonds_broken": "4 In–O and 1 Ga–O", "bonds_made": "2 In–O and 2 Ga–O"}, "atoms_within_3.5_Å_xyz": "H 0.00 0.00 0.00; O 0.92 0.05 0.39; O -1.44 0.07 -0.56; Ga -1.31 1.90 -0.77; Ga 1.12 -1.01 1.92; Ga 1.88 1.75 0.23; O 0.10 2.73 0.17; O 0.85 -2.56 0.83; O 1.77 1.48 -1.77; In -1.32 -1.21 -2.34; O 0.80 -1.02 -2.74; In -2.84 -0.49 1.17; In 2.67 -0.42 -1.76; Ga -0.86 -3.10 0.28; O -1.80 -2.31 1.62; O 1.90 1.75 2.20; O -2.14 -2.55 -1.07", "formation_energy_eV": {"r²SCAN": 0.78, "HSE06": 0.61, "DD-PBE0": 0.25, "HISS": 0.47, "HSE06, relaxed": 0.58}, "notes": ["Here, in r²SCAN, the highest filled level lies over the conduction edge or within 0.3 eV of it, so in a larger cell the band may take its electrons.", "It came from the search at a single site, whose runs are in that one's record.", "The film doesn't go back once this form is undone, but in r²SCAN stays 1.07 eV over where it began, which could hide a gain of its own."]}, {"hydrogen_is": "a hydroxyl", "hydrogen": [{"nearest_O_Å": 1.005, "next_O_Å": 1.47, "between_those_O_Å": 2.46, "nearest_O's_metals": "Ga at 1.93 Å (6 O), In at 2.22 Å (5 O), In at 2.63 Å (7 O)", "Bader_charge_e": 0.61}], "trapped_electrons": {"of_the_highest_filled_level": "In with 4 O has 14% (and gains 0.45 e), In with 5 O has 11% (and gains 0.35 e), In with 5 O has 9% (and gains 0.28 e)", "closest_of_those_metals": "In–In at 2.89 Å, against 3.02 in the perfect film"}, "H's_wavenumbers_cm⁻¹": [2803, 1292, 1073], "film's_change": {"furthest_move": "O by 3.04 Å", "move_over_0.5_Å": "1 O", "bonds_broken": "3 In–O and 1 Ga–O", "bonds_made": "2 In–O and 1 Ga–O"}, "atoms_within_3.5_Å_xyz": "H 0.00 0.00 0.00; O 1.00 -0.08 -0.02; O -1.41 0.38 0.13; Ga -0.83 2.13 0.21; Ga 1.69 0.99 -1.48; In -1.21 -0.62 -2.04; In 1.22 -0.82 2.06; O 0.19 2.33 -1.33; O 0.69 -0.12 -2.70; O -0.42 -2.51 -1.24; In -1.89 -0.29 2.14; O 0.47 2.58 1.51; In 1.70 -2.04 -1.64; O 2.19 -2.30 0.56; O -2.63 -1.99 0.91; Ga -1.32 -3.14 0.29; O 2.95 0.27 1.80", "formation_energy_eV": {"r²SCAN": 0.87, "HSE06": 0.72, "DD-PBE0": 0.35, "HISS": 0.6, "HSE06, relaxed": 0.68}, "notes": ["Here, in r²SCAN, the highest filled level lies over the conduction edge or within 0.3 eV of it, so in a larger cell the band may take its electrons.", "The film doesn't go back once this form is undone, but in r²SCAN stays 1.08 eV over where it began, which could hide a gain of its own."]}, {"hydrogen_is": "a hydroxyl", "hydrogen": [{"nearest_O_Å": 0.993, "next_O_Å": 1.65, "between_those_O_Å": 2.64, "nearest_O's_metals": "Ga at 2.04 Å (6 O), In at 2.22 Å (6 O)", "Bader_charge_e": 0.6}], "trapped_electrons": {"of_the_highest_filled_level": "In with 3 O has 29% (and gains 0.84 e), Ga with 4 O has 10% (and gains 0.26 e)", "closest_of_those_metals": "In–Ga at 2.77 Å, against 2.95 in the perfect film"}, "H's_wavenumbers_cm⁻¹": [3127, 1150, 1065], "film's_change": {"furthest_move": "O by 2.50 Å", "move_over_0.5_Å": "3 O", "bonds_broken": "2 In–O and 1 Ga–O", "bonds_made": "2 In–O and 1 Ga–O"}, "atoms_within_3.5_Å_xyz": "H 0.00 0.00 0.00; O 0.65 0.40 0.63; O -1.23 -0.53 -0.96; Ga -2.26 0.89 -0.33; Ga 0.91 2.30 -0.05; O -0.90 2.20 -0.72; Ga 2.06 -0.59 -1.57; In -0.46 0.88 2.49; O 1.77 1.23 -1.77; O -2.37 1.00 1.53; O 0.70 -1.59 -2.45; In 1.18 -2.53 1.11; Ga -0.96 -0.63 -2.88; O 2.76 -1.45 -0.02; O 0.15 2.82 1.76; In -2.14 -2.55 -0.37", "formation_energy_eV": {"r²SCAN": 0.94, "HSE06": 0.7, "DD-PBE0": 0.31, "HISS": 0.47, "HSE06, relaxed": 0.67}, "notes": ["The film doesn't go back once this form is undone, but in r²SCAN stays 0.38 eV over where it began, which could hide a gain of its own."]}, {"hydrogen_is": "a hydroxyl", "hydrogen": [{"nearest_O_Å": 0.966, "next_O_Å": 2.36, "between_those_O_Å": 2.96, "nearest_O's_metals": "In at 2.16 Å (6 O), In at 2.16 Å (6 O)", "Bader_charge_e": 0.55}], "trapped_electrons": {"of_the_highest_filled_level": "In with 4 O has 14% (and gains 0.53 e), In with 4 O has 12% (and gains 0.40 e), In with 5 O has 7% (and gains 0.25 e)", "closest_of_those_metals": "In–In at 2.83 Å, against 3.54 in the perfect film"}, "H's_wavenumbers_cm⁻¹": [3738, 907, 576], "film's_change": {"furthest_move": "O by 2.94 Å", "move_over_0.5_Å": "6 O and 2 In", "bonds_broken": "6 In–O and 1 Ga–O", "bonds_made": "4 In–O and 2 Ga–O"}, "atoms_within_3.5_Å_xyz": "H 0.00 0.00 0.00; O -0.60 -0.67 0.36; O 2.15 -0.62 -0.74; O 1.22 0.24 2.07; In -0.86 -0.04 2.41; In -1.91 -1.11 -1.30; Ga 2.10 -1.02 1.08; O -0.42 -0.35 -2.70; Ga 1.05 -1.48 -2.11; O -2.16 1.07 -1.46; Ga -1.99 2.18 0.04; O -0.35 -2.58 -1.55; O -2.39 1.15 1.47; O -0.49 3.23 0.15; O 1.62 -2.79 1.20; In 1.77 2.28 1.92", "formation_energy_eV": {"r²SCAN": 0.94, "HSE06": 0.72, "DD-PBE0": 0.34, "HISS": 0.5, "HSE06, relaxed": 0.7}, "notes": ["The film doesn't go back once this form is undone, but in r²SCAN stays 1.08 eV over where it began, which could hide a gain of its own."]}], "that_level_with_the_lower_of_H⁻_and_a_hydroxyl_beside_two_trapped_electrons_eV": {"r²SCAN": 0.99, "HSE06": 0.87, "DD-PBE0": 0.5, "HISS": 0.69, "HSE06, relaxed": 0.82}, "methods_agree_on_that_one's_sign": true, "note_on_it": "In r²SCAN it rests on a shallow trap, whose electrons the band may take in a larger cell.", "notes": ["The defect was undone at 54 minima of charge +1, and the film gained under 0.05 eV at each."], "run_times": ["rough r²SCAN relaxations of a search, in our DFT code, 180 runs (180 to 181 atoms): 161 to 4,934 s each on 4 vCPUs (AMD EPYC, Intel Xeon).", "r²SCAN single points at the search's sites, with the search for lower states, in our DFT code, 5 runs (181 atoms): 36 to 98 s each on one H200.", "r²SCAN single points at the search's sites, with the search for lower states, in our DFT code (181 atoms): 14 s on one H100.", "r²SCAN relaxation and single point, in our DFT code, 8 runs (181 atoms): 12 to 20 s each on one H200.", "single points in HSE06, DD-PBE0, HISS, with the search for lower states, in our DFT code, 21 runs (180 to 181 atoms): 39 to 56 s each on one H200.", "HSE06 relaxation and single point, in our DFT code, 9 runs (180 to 181 atoms): 21 to 28 s each on one H200.", "r²SCAN relaxation and single point, in our DFT code, 7 runs (180 to 181 atoms): 189 to 660 s each on 8 vCPUs (AMD EPYC, Intel Xeon).", "rough r²SCAN relaxations of a search, in our DFT code (180 atoms): 43 s on 8 vCPUs (AMD EPYC).", "single points in r²SCAN, HSE06, DD-PBE0, HISS, with the search for lower states, in our DFT code (180 atoms): 158 s on one H200.", "single points in HSE06, with the search for lower states, in our DFT code (180 atoms): 37 s on one H200.", "the whole cell's rough r²SCAN force constants, by finite differences, in our DFT code, 18 runs (181 atoms): 128 to 171 s each on one H200.", "r²SCAN saddle search and single point, in our DFT code, 12 runs (181 atoms): 13 to 17 s each on one H200.", "HSE06 saddle search and single point, in our DFT code, 12 runs (181 atoms): 29 to 72 s each on one H200.", "the molecule H₂ in each method, in our DFT code (2 atoms): 149 s on 8 vCPUs (AMD EPYC).", "r²SCAN saddle search and single point, in our DFT code, 8 runs (181 atoms): 263 to 566 s each on 8 vCPUs (AMD EPYC, Intel Xeon).", "single points in HSE06, DD-PBE0, HISS, with the search for lower states, in our DFT code, 11 runs (181 atoms): 39 to 65 s each on one H100.", "HSE06 saddle search and single point, in our DFT code, 8 runs (181 atoms): 31 to 76 s each on one H100.", "the whole cell's rough r²SCAN force constants, by finite differences, in our DFT code, 8 runs (181 atoms): 143 to 207 s each on one H100.", "r²SCAN force constants by finite differences, in our DFT code, 8 runs (181 atoms): 10 to 17 s each on one H200.", "HSE06 relaxation and single point, in our DFT code, 3 runs (181 atoms): 27 to 36 s each on one H100.", "r²SCAN force constants by finite differences, in our DFT code, 3 runs (181 atoms): 378 to 1,309 s each on 8 vCPUs (AMD EPYC, Intel Xeon)."]}